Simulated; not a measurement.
{"formula": "Er2Ni3Si5", "space_group": "Ibam", "property": "electric field gradients and quadrupole couplings", "method": {"name": "r²SCAN", "program": "our DFT code", "known_error": "In our tests on 74 crystals, 83 quadrupole couplings of various elements lay typically 10% from the measured ones, and within 25% four times in five, though small ones can be far off."}, "notes": ["The gradients are for atoms at rest. Vzz is the tensor's principal value of largest size. A coupling is the size of eQVzz/h, for the isotope's tabulated quadrupole moment Q (Stone, IAEA, INDC(NDS)-0833, 2021). A site's number counts its element's sites in the structure's order.", "In our tests on five metals of lanthanides with 4f in the core, each relaxed in both codes, our DFT code's and VASP's gradients at atoms other than the lanthanide and Pt differed by up to a quarter, and small ones and their asymmetries by more.", "Any hyperfine field from the 4f moments of Er is left out.", "The remaining notes are on the crystal's structure and ground state.", "Er is calculated as trivalent, with its 4f electrons held in the core, so their moment and levels are left out. Its PAW file is pslibrary's, regenerated with an added f projector that was set by agreement with VASP."], "caution": "Some of these results are doubtful; see the notes after them.", "structure": {"cell": {"a": 9.515, "b": 10.967, "c": 5.595}, "sites": [["Er", "8j", 0.2363, 0.3687, 0], ["Ni", "4a", 0, 0, 0.25], ["Ni", "8j", 0.114, 0.6339, 0], ["Si", "4b", 0.5, 0, 0.25], ["Si", "8g", 0, 0.2349, 0.25], ["Si", "8j", 0.1518, 0.1075, 0]], "relaxed_in": "r²SCAN", "starting_structure": "a calculated one from the Materials Project"}, "values": {"sites": {"Er": {"Vzz_1e21_V_per_m2": null}, "Ni1": {"Vzz_1e21_V_per_m2": 2.22, "asymmetry": 0.98, "isotope": "61Ni", "quadrupole_coupling_size_MHz": 8.71, "highest_NQR_line_MHz": 5.01}, "Ni2": {"Vzz_1e21_V_per_m2": 0.85, "asymmetry": 0.89, "Vzz_axis": "at 21° to its shortest bond (to Si)", "isotope": "61Ni", "quadrupole_coupling_size_MHz": 3.34, "highest_NQR_line_MHz": 1.88}, "Si1": {"Vzz_1e21_V_per_m2": -2.22, "asymmetry": 0.43}, "Si2": {"Vzz_1e21_V_per_m2": -3.3, "asymmetry": 0.44}, "Si3": {"Vzz_1e21_V_per_m2": -3.16, "asymmetry": 0.26}}}, "ground_state": {"method": "r²SCAN", "program": "our DFT code", "energy_above_hull_meV_per_atom": 0, "magnetic_order_without_4f_moments": "none"}, "notes_on_the_results": {"notes": ["In 10²¹ V/m², Vzz comes out as +6.27 (asymmetry 0.84) at Er. That isn't given as a value, since the 4f electrons are frozen as a round shell, which leaves out their own gradient.", "At Ni2, a coarser mesh of k-points changes the gradient by 6%.", "By Löwdin's projections, Ni1's d orbitals hold 8.89 electrons, and dxy + dx²−y² − (dxz + dyz)/2 − dz² is +0.03, with z along the axis of Vzz; Ni2's d orbitals hold 8.88 electrons, and dxy + dx²−y² − (dxz + dyz)/2 − dz² is +0.03, with z along the axis of Vzz. These counts move charge from anions to cations, so they compare only between sites with like neighbours, and to about 0.03 electron. A positive imbalance makes Vzz more positive, but uneven p orbitals, which aren't counted, often outweigh it.", "The gradient at Ni1 and Ni2 is less sure than the known error says. In our repeats of gradients over 0.3 × 10²¹ V/m² that passed our other checks, our DFT code's and VASP's sizes differed by over a quarter at 17 of 48 sites of Ni and 12 of 44 of Ir, against 4% of all others.", "At Si1, Si2 and Si3, a coarser mesh of k-points may change the gradient by up to a quarter, or by 0.04 × 10²¹ V/m² where it is small.", "Where the asymmetry is near 1, Vzz's sign and axis say little."]}, "run_times": {"this_property": ["Our DFT code, r²SCAN single point with electric field gradients, 2 runs (20 atoms): 20 s (360 k-points) and 35 s (720 k-points) on 16 vCPUs (AMD EPYC).", "Our DFT code, r²SCAN single point (20 atoms, 360 k-points): 44 s on 16 vCPUs (AMD EPYC).", "Together these used 26 vCPU-minutes."]}}